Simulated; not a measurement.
{"formula": "Ru2OBr8", "space_group": "C2/m", "property": "relaxed structure and formation energy", "method": {"name": "r²SCAN+rVV10", "program": "dft", "known_error": "On crystals of molecules or chains in our tests, it missed measured formation enthalpies by 0.07 eV per atom and volumes by 3% on average. Its competing phases and elements may have used any of our builds. Put on one zero, their energies agreed within 0.13 meV per atom in nine of ten, but about one magnetic run in fifty ended in another state."}, "notes": ["The hull is built from a list of measured and predicted phases of these elements, in the same method. Most of those were relaxed by a learned potential and then loosely by DFT, which in a few left the potential's cell as it was.", "In our tests the cohesive energies of 22 transition metals missed by 0.4 eV per atom on average, and a compound carries its elements' errors in proportion.", "A label such as Br1 counts that element's sites, in the structure's order.", "The formation energy is relative to hcp Ru, O₂ molecules and solid Br₂.", "Our list of phases has no other structure of this formula, so none was compared."], "caution": "Some of these results are doubtful; see the notes after them.", "values": {"formation_energy_eV_per_atom": -0.38, "energy_above_hull_meV_per_atom": 34, "cohesive_energy_eV_per_atom": 2.93, "band_gap_eV": 0.46, "gap_is_direct": false, "least_direct_gap_eV": 0.56, "density_g_per_cm3": 4.79, "volume_Å3_per_atom": 27.02, "magnetic_order": "none", "dimensions_of_bonding": 1, "is_polar": false, "nearest_neighbours_Å": {"Ru–O": 1.79, "Br–Br": 2.33, "Ru–Br": 2.43}, "neighbours": {"Ru": "1 O at 1.79 Å and 5 Br (1 at 2.43, 2 at 2.53 and 2 at 2.54 Å) [RuOBr₅ octahedron, angles 85 to 95°]", "O": "2 Ru at 1.79 Å (180° apart)", "Br1": "1 Ru at 2.43 Å", "Br2": "1 Br at 2.33 Å", "Br3": "2 Ru at 2.53 and 2.54 Å (95° apart)"}, "shortest_distances_of_other_pairs_Å": {"Ru–Ru": 3.58}, "lowest_mixture_of_other_formulas": [{"formula": "RuBr4", "space_group": "Pbca", "share_of_atoms": 0.455, "formation_energy_eV_per_atom": -0.344, "structure_is_by_analogy": true}, {"formula": "RuOBr2", "space_group": "Immm", "share_of_atoms": 0.364, "formation_energy_eV_per_atom": -0.708, "structure_is_by_analogy": true}, {"formula": "Br2", "share_of_atoms": 0.182}], "energy_above_that_mixture_meV_per_atom": 34}, "structure": {"cell": {"a": 16.621, "b": 9.775, "c": 3.738, "beta": 101.8}, "sites": [["Ru", "4i", 0.1099, 0, 0.0821], ["O", "2a", 0, 0, 0], ["Br", "4i", 0.259, 0, 0.2338], ["Br", "4i", 0.4306, 0, 0.0128], ["Br", "8j", 0.1149, 0.1752, 0.5876]], "relaxed_in": "r²SCAN+rVV10", "before_relaxation": {"source": "a calculated one from the Alexandria database", "space_group": "C2/m", "cell": {"a": 16.881, "b": 10.88, "c": 3.825, "beta": 101.75}, "sites": [["Ru", "4i", 0.11, 0, 0.0979], ["O", "2a", 0, 0, 0], ["Br", "4i", 0.2579, 0, 0.2423], ["Br", "4i", 0.4313, 0, 0.0139], ["Br", "8j", 0.1156, 0.1566, 0.6038]]}}, "notes_on_the_results": {"notes": ["DFT reaches this structure both by itself and after a learned potential has taken the relaxation's first steps. No distortion of lower symmetry was looked for, except any that an order of spins or orbitals brings, so the crystal may be unstable against one.", "With a gap as narrow as this crystal's, r²SCAN+rVV10 can put the wrong valley lowest, as it does in Ge.", "Through its 1 O and 5 Br, Ru shares edges with 2 Ru, and a corner with 1 Ru (Ru–O–Ru 180°).", "The strongest bonds, judged by their lengths, form chains and separate Br₂ groups, and the shortest contact between those is Br–Br at 3.13 Å.", "No moments survive from a start with parallel spins.", "The band gap is indirect, from the zone-boundary point k = (1, 0, 0) to a point near k = (0.06, 0.06, 0.4). The least direct gap lies at the zone-boundary point k = (1, 0, 0). Here k is in the reciprocal axes of the conventional cell.", "In r²SCAN+rVV10, a gap as narrow as this crystal's is often half the real one, or less."]}, "run_times": {"relaxation_and_ground_state": ["The learned potential PET-MAD, first guess at the structure, which DFT may not use (11 atoms): 23 s on 4 vCPUs (AMD EPYC).", "r²SCAN+rVV10 single point, 2 runs (11 atoms, 40 k-points, spin-polarised): 9 to 13 s each on 4 vCPUs.", "r²SCAN+rVV10 single point, 2 runs (11 atoms, 160 k-points): 5 to 9 s each on 16 vCPUs (Intel Xeon).", "r²SCAN+rVV10 relaxation, 4 runs (11 atoms): from 4 s (40 k-points, 4 steps) to 14 s (64 k-points, 10 steps) on 16 vCPUs, summing to 36 s.", "r²SCAN+rVV10 single point with band energies, 2 runs (11 atoms, 80 k-points): 4 s (bands at 68 k-points) and 13 s (bands at 147 k-points) on 16 vCPUs.", "r²SCAN+rVV10 single point with band energies (11 atoms, 80 k-points, bands at 8 k-points): 12 s on 4 vCPUs (Intel Xeon).", "Together these used 22 vCPU-minutes."]}}